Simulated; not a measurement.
{"formula": "Sc3ZrRu", "space_group": "C2/m", "property": "Mössbauer parameters", "of": {"nucleus": "99Ru"}, "method": {"name": "r²SCAN", "program": "dft", "known_error": "In our tests its isomer shifts missed 11 measured ones by 0.06 mm/s on average, of a range of 1.9."}, "notes": ["The parameters are for atoms at rest. Velocities are for the γ ray of 89.4 keV. The coupling is eQVzz, for the excited level's tabulated quadrupole moment Q of +231 mb (Stone, IAEA, INDC(NDS)-0833, 2021).", "The isomer shift is against Ru metal, from the density at the nucleus by a straight line that is fitted to the measured shifts of 11 sites. Four of those are complex ions, which we calculated in salts of our own choice. We haven't compared this nucleus's calculated couplings with measured ones."], "values": {"sites": {"Ru": {"isomer_shift_mm_per_s": 0.06, "quadrupole_coupling_mm_per_s": 0.42, "Vzz_1e21_V_per_m2": 5.36, "asymmetry": 0.46, "Vzz_axis": "at 41° to its shortest bond (to Zr)"}}}, "structure": {"cell": {"a": 11.68, "b": 3.298, "c": 11.199, "beta": 93.63}, "sites": [["Sc", "4i", 0.1235, 0, 0.464], ["Sc", "4i", 0.2263, 0, 0.7456], ["Sc", "4i", 0.3684, 0, 0.0244], ["Zr", "4i", 0.0301, 0, 0.1954], ["Ru", "4i", 0.4483, 0, 0.3601]], "relaxed_in": "r²SCAN", "starting_structure": "a calculated one from the Alexandria database"}, "ground_state": {"method": "r²SCAN", "program": "dft", "energy_above_hull_meV_per_atom": 35, "magnetic_order": "none"}, "notes_on_the_results": {"notes": ["By Löwdin's projections, Ru's d orbitals hold 7.54 electrons, and dxy + dx²−y² − (dxz + dyz)/2 − dz² is −0.01, with z along the axis of Vzz. These counts move charge from anions to cations, so they compare only between sites with like neighbours, and to about 0.03 electron. A positive imbalance makes Vzz more positive, but uneven p orbitals, which aren't counted, often outweigh it."]}, "run_times": {"this_property": ["r²SCAN single point with electric field gradients, 2 runs (10 atoms): 22 s (960 k-points) and 45 s (1,944 k-points) on 16 vCPUs (AMD EPYC).", "r²SCAN single point (10 atoms, 450 k-points): 18 s on 16 vCPUs (AMD EPYC).", "Together these used 23 vCPU-minutes."]}}